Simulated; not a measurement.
{"formula": "Ba3Al", "space_group": "Pnma", "property": "orbital make-up of the electronic states", "method": {"name": "r²SCAN, with Löwdin's projections of the states", "program": "our DFT code", "known_error": "In our tests on 61 crystals, our DFT code and VASP agreed within 0.05 eV on a centre and 1 point on a share nine times in ten, but another choice of orbitals often changes a share by 10 to 60% of itself, and typically moves a centre by 0.1 eV, or by 0.3 for an early metal's d and 0.7 for a metal's p."}, "notes": ["Our DFT code projects the states on free atoms' orbitals, made orthogonal by Löwdin's method, and our own script averages over energy, so counts and shares are approximate.", "A shell's centre is the mean energy of the middle 80% of its filled states, over all its element's atoms, and its marks are the means around their 10% and 90% points. Its count includes its share of the bonds, so a formally empty shell has one too.", "Energies are from the Fermi level, and states are counted down to −17 eV. A shell may have gaps between its marks, so its centre is a mean and needn't be a level. Weight in a distant band can pull a mark far out, and the centre too.", "Densities of states are of both spins, and are converged to about 5%, except beside narrow peaks and in dips. Those at the Fermi level are averaged over about 0.1 eV, so beside a steep edge they take in its tail.", "The rest of the states lies in shells that aren't named, such as most elements' outer s, or in no orbital, as between the atoms. Most metals' empty p shells aren't projected on, so their neighbours' counts and shares take in part of that weight.", "The empty d shell of Ba is projected on for the shares, and not for the counts.", "The d shell of Ba is wide enough to take in part of the neighbours' states, so its weight at the Fermi level can be too high.", "These states are calculated without spin–orbit coupling, which would split Ba 5p."], "caution": "The crystal's structure or ground state is in some doubt; see the notes after the results.", "structure": {"cell": {"a": 8.956, "b": 11.66, "c": 7.856}, "sites": [["Ba", "4c", 0.0316, 0.25, 0.1252], ["Ba", "8d", 0.1718, 0.0645, 0.6778], ["Al", "4c", 0.3914, 0.25, 0.9531]], "relaxed_in": "r²SCAN", "starting_structure": "a calculated one from the Alexandria database"}, "values": {"filled_shells": {"Ba 5p": {"electrons_per_atom": 6.0, "centre_eV": -14.52, "lower_mark_eV": -14.7, "upper_mark_eV": -14.4}, "Al 3p": {"electrons_per_atom": 3.4, "centre_eV": -0.75, "lower_mark_eV": -2.5, "upper_mark_eV": -0.2}}, "states_at_the_fermi_level_per_eV_per_atom": 0.38, "mean_states_per_eV_per_atom_in_ranges_from_the_fermi_level": {"−1.5 to 0 eV": 0.98, "−0.3 to 0 eV": 0.87, "0 to 0.3 eV": 0.53, "0 to 1.5 eV": 1.45}, "shares_at_the_fermi_level_percent": {"Ba 5d": 57, "Al 3p": 28, "the rest": 15}, "states_at_the_fermi_level_per_eV_per_atom_of_its_element": {"Ba 5d": 0.29, "Al 3p": 0.42}}, "ground_state": {"method": "r²SCAN", "program": "our DFT code", "energy_above_hull_meV_per_atom": 50, "magnetic_order": "ferromagnetic"}, "notes_on_the_results": {"notes": ["Within 1.5 eV of the Fermi level the density of states, per eV and atom and averaged over about 0.1 eV, is highest (2.00) at +0.60 eV. Within 1.5 eV of the Fermi level it is lowest (0.38) at the Fermi level.", "The remaining notes are on the crystal's structure and ground state.", "DFT often gives a metal weak moments that the real one lacks, so this one's may not be real."]}, "run_times": {"this_property": ["Our DFT code, r²SCAN single point with density of states, 2 runs (16 atoms, 60 k-points, 432-point k-mesh for the density of states, spin-polarised): 2.5 to 4.4 min each on 16 vCPUs.", "Of these, the runs added for the analysis of the shells (methods run: r²SCAN) used 41 vCPU-minutes.", "Of these, the runs added for the analysis of the Fermi level (methods run: r²SCAN) used 71 vCPU-minutes.", "A calculation may also rest on runs that weren't added for it."]}}